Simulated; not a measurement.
{"material": "amorphous SiO₂", "defect": "interstitial Na", "method": "These results are calculated by density functional theory, in the hybrid HSE06 unless a key names another functional. The film is modelled by 6 periodic cells, with no surface, which were chosen from 12 for a low energy, a wide gap and few dangling bonds. First the learned potential PET-MAD-S 1.6 quenched them from the melt at about 80 K/ps, with springs to keep hot anions from pairing. r²SCAN then aged each by keeping whichever of over 100 local disturbances lowered it, and r²SCAN+rVV10 relaxed it to zero stress. Plain r²SCAN then relaxed its atoms once more. Each site is a random hollow of a cell. The film only relaxes about the defect, and isn't melted or annealed with it, so an impurity that was there during growth may be bonded otherwise. The search can move the defect by a bond or more, and to another place at each charge. Our plane-wave PAW DFT code relaxed each charge at fixed volume and spin, first in r²SCAN (500 eV) from distorted starts and from the neighbouring charges' structures, and then in HSE06 (450 eV) from the best of those, at the k-point (¼, ¼, ¼), with Γ too for the band edges. Spin–orbit coupling and zero-point motion are left out. Charged cells have Kumagai and Oba's correction, and vertical levels that of Gake et al., both in our own code, with the film's dielectric constants from perturbation theory in r²SCAN, at Γ in one to three of its cells.", "known_error": "In our tests, mostly on vacancies, H and main-group guests in oxides and nitrides, a site's thermodynamic level in HSE06 moved by 0.05 eV in VASP at the same structures (root mean square), by 0.2 in a cell four times as large, and by 0.2 with 60% more starts, which moved a mean of six sites by 0.1. Most hardly moved, and a few by 1 eV or more. Those starts moved HSE06's vertical levels by 0.4 eV, and formation energies in both HSE06 and r²SCAN by 0.2, apart from two sites in Si₃N₄. Where we compared them, HSE06's gaps of such cells lay from about 1.5 eV under measured ones (SiO₂ and AlN) to about 1 over (Nb₂O₅), so whether a level near an edge is in a real film's gap isn't settled.", "check_against_measurements": "In HSE06, eleven vertical levels in amorphous oxides were 0.9 eV from measured absorption, photoemission and detrapping energies (root mean square), which misses our bar of 0.6, though an absorption also has the attraction that these leave out. The error in a change was 1.2 eV, against 2.1 for predicting none. HSE06's thermodynamic levels in two silicate glasses failed against redox potentials in melts: under 80% of pairs were in order, and changes were worse than predicting none. A melt compensates each charge and these cells don't, and the errors follow the defect's charge, by about 1 eV for each unit.", "warnings": ["Some of these results are doubtful; see the notes after them."], "definitions": "A level is the Fermi level at which two relaxed charges are equal in energy, whatever barrier lies between them. A vertical level keeps the atoms of its first charge, and has no attraction between electron and hole. Each method's edges are its own highest filled and lowest empty levels of the same cell with nothing added. They can be tail states, and they and the film's own traps can lie on the miscoordinated atoms that a fast quench leaves. U is the level at which a charge gains an electron less that at which it loses one. It is given only at sites where every carrier is on or beside the defect, and the spin on the Na changes in both steps with no bond between anions made or broken, so its mean needn't be the difference of the mean levels. A carrier counts as spread if under about half of it lies in a sphere of 15 atoms' volume. So small a cell can't hold a shallow, hydrogen-like state. A state with no unpaired electron is spin-restricted. Each method has its own state of each charge, which is the lowest that it found, except that one with a spread carrier has to be 0.7 eV lower to count, and one with a carrier trapped elsewhere 0.5 eV. Charges that weren't tried can be lower, as the film itself can trap further carriers. A bond is any contact within 0.45 Å of the covalent radii's sum that no third atom bridges at over 80°. Formation energies have the Fermi level at the method's own valence edge, and exchange atoms with bcc Na. They leave out what the glass itself gained, where undoing the defect shows a gain. If the Na held all the change, its formal valence would be the charge. An atom's spin or share is that in its Voronoi cell.", "charges_tried": ["+1", "0"], "site": "2 of 6", "place_angstrom": [1.09, 1.41, 9.29], "the_host_cells_atoms_by_number_of_bonds_in_r2scan": {"O": {"2": 72}, "Si": {"4": 36}}, "structure_before_relaxing_made_from_the_r2scan_host": {"lattice_angstrom": [[11.727, 0.015, -0.007], [0.015, 11.403, 0.171], [-0.007, 0.171, 11.573]], "positions_angstrom": {"O1": [3.82, 2.45, 1.67], "O2": [4.86, 1.62, 11.24], "O3": [5.85, 9.45, 1.54], "O4": [7.17, 10.68, 3.38], "O5": [0.85, 3.22, 7.81], "O6": [8.36, 8.76, 2.03], "O7": [6.43, 3.31, 5.99], "O8": [9.11, 4.17, 11.43], "O9": [11.18, 3.27, 10.03], "O10": [3.22, 9.47, 1.35], "O11": [8.32, 3.77, 4.19], "O12": [1.16, 5.36, 11.24], "O13": [7.91, 1.78, 7.53], "O14": [8.79, 6.46, 0.84], "O15": [11.63, 5.28, 2.88], "O16": [5.78, 6.83, 11.23], "O17": [3.09, 5.37, 9.44], "O18": [7.32, 2.04, 10.7], "O19": [3.64, 5.29, 0.4], "O20": [8.17, 5.28, 6.36], "O21": [9.35, 11.15, 6.89], "O22": [2.46, 0.52, 0.26], "O23": [4.16, 6.84, 4.23], "O24": [1.59, 3.27, 2.78], "O25": [9.71, 1.6, 11.51], "O26": [4.35, 0.02, 2.32], "O27": [10.11, 4.2, 7.78], "O28": [1.82, 3.36, 5.32], "O29": [9.74, 2.1, 5.67], "O30": [3.39, 2.97, 7.4], "O31": [10.5, 1.63, 8.13], "O32": [2.71, 7.66, 7.98], "O33": [7.91, 6.12, 9.99], "O34": [2.26, 5.29, 6.94], "O35": [10.15, 9.5, 11.03], "O36": [11.37, 3.28, 1.02], "O37": [10.45, 6.17, 10.46], "O38": [9.48, 6.71, 3.33], "O39": [6.07, 1.78, 3.05], "O40": [0.41, 8.67, 6.94], "O41": [2.91, 10.07, 10.35], "O42": [8.49, 11.21, 10.05], "O43": [2.39, 10.21, 7.74], "O44": [5.48, 5.63, 2.1], "O45": [10.49, 5.0, 5.21], "O46": [3.56, 0.79, 8.89], "O47": [9.61, 8.83, 5.98], "O48": [8.69, 1.38, 3.32], "O49": [3.83, 4.37, 3.79], "O50": [10.86, 8.05, 1.54], "O51": [5.88, 4.16, 11.47], "O52": [2.65, 8.63, 5.55], "O53": [0.72, 6.24, 8.84], "O54": [0.58, 7.9, 10.9], "O55": [0.8, 9.96, 0.5], "O56": [4.88, 9.89, 8.46], "O57": [7.2, 9.56, 7.13], "O58": [11.51, 7.32, 4.8], "O59": [6.25, 5.4, 4.52], "O60": [7.83, 11.16, 0.94], "O61": [7.63, 8.71, 10.56], "O62": [7.03, 0.81, 5.27], "O63": [10.34, 6.71, 7.13], "O64": [10.8, 2.86, 3.47], "O65": [5.33, 1.24, 7.14], "O66": [3.54, 1.84, 4.09], "O67": [5.32, 2.93, 9.14], "O68": [4.46, 9.29, 3.81], "O69": [5.12, 8.33, 6.26], "O70": [9.31, 9.15, 8.58], "O71": [6.15, 7.63, 8.66], "O72": [2.7, 3.19, 10.94], "Si73": [8.33, 0.85, 11.11], "Si74": [0.28, 6.41, 10.38], "Si75": [0.06, 3.68, 2.53], "Si76": [5.88, 2.74, 10.65], "Si77": [4.47, 9.85, 2.3], "Si78": [10.8, 6.07, 4.03], "Si79": [5.82, 8.86, 7.63], "Si80": [11.47, 8.79, 0.22], "Si81": [9.37, 1.3, 7.03], "Si82": [6.67, 1.8, 6.49], "Si83": [3.46, 10.57, 8.91], "Si84": [10.33, 3.1, 11.4], "Si85": [8.88, 9.63, 10.06], "Si86": [6.84, 7.34, 10.1], "Si87": [11.11, 3.1, 8.43], "Si88": [3.4, 1.83, 0.23], "Si89": [8.82, 9.66, 7.13], "Si90": [2.02, 8.8, 7.04], "Si91": [7.33, 9.98, 1.93], "Si92": [4.92, 5.55, 3.63], "Si93": [2.36, 10.31, 0.25], "Si94": [4.12, 8.26, 4.99], "Si95": [10.93, 7.91, 6.2], "Si96": [4.49, 1.52, 2.82], "Si97": [7.23, 0.81, 3.68], "Si98": [7.3, 4.45, 5.26], "Si99": [9.41, 2.56, 4.17], "Si100": [9.04, 5.75, 11.09], "Si101": [2.69, 3.24, 3.97], "Si102": [2.24, 6.15, 8.3], "Si103": [2.64, 4.81, 10.9], "Si104": [4.38, 2.0, 8.19], "Si105": [9.36, 7.51, 1.93], "Si106": [5.25, 5.38, 0.51], "Si107": [9.77, 5.28, 6.65], "Si108": [2.07, 3.68, 6.87], "Na109": [1.09, 1.41, 9.29]}}, "gap_in_hse06_ev": 7.51, "gap_in_r2scan_ev": 6.36, "levels": [{"charges": "+1/0", "above_valence_edge_in_hse06_ev": 6.67, "below_conduction_edge_in_hse06_ev": 0.84, "above_valence_edge_in_r2scan_ev": 5.76}], "vertical_levels": [{"from_charge": "0", "to_charge": "+1", "above_valence_edge_in_hse06_ev": 5.42, "below_conduction_edge_in_hse06_ev": 2.09}], "states_in_hse06": [{"charge": "+1", "unpaired_electrons": 0, "lowest_of_the_charges_tried_at_fermi_levels": "below 6.67 eV", "formation_energy_in_r2scan_ev": -4.78, "correction_included_in_hse06_ev": 0.56, "bonds_of_the_added_Na": "O at 2.37, O at 2.54, O at 2.71 Å", "unpaired_electrons_tried_in_either_method": [0], "starts": {"HSE06": 3, "r²SCAN": 9}, "largest_force_ev_per_angstrom": 0.026, "relaxed_positions_of_atoms_that_moved_over_0.15_angstrom": {"O50": [10.91, 8.16, 1.65], "Na109": [1.28, -2.96, 3.16]}}, {"charge": "0", "unpaired_electrons": 1, "carriers": "on or beside the defect", "lowest_of_the_charges_tried_at_fermi_levels": "above 6.67 eV", "formation_energy_in_r2scan_ev": 0.98, "bonds_of_the_added_Na": "none", "atoms_with_most_spin": [{"atom": "Na109", "spin": 0.56}], "unpaired_electrons_tried_in_either_method": [1], "starts": {"HSE06": 2, "r²SCAN": 24}, "largest_force_ev_per_angstrom": 0.005, "relaxed_positions_of_atoms_that_moved_over_0.15_angstrom": {"Na109": [0.29, -0.59, 3.51]}}], "notes_on_the_results": {"warnings": ["HSE06 often shares a hole between two O in silica, as at five of our six sites of Al there, where spin resonance finds it on one."]}}